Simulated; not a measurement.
{"formula": "PbInVCl6", "space_group": "P312", "property": "relaxed structure and formation energy", "method": {"name": "r²SCAN+U+rVV10 (U = 1 eV on V)", "program": "dft", "known_error": "On oxides and halides with a U in our tests, it missed measured formation enthalpies by 0.03 eV per atom and volumes by 2% on average. Its competing phases and elements may have used any of our builds. Put on one zero, their energies agreed within 0.13 meV per atom in nine of ten, but about one magnetic run in fifty ended in another state."}, "notes": ["A learned potential took the relaxation's first steps, and DFT finished it. No distortion of lower symmetry was looked for, except any that an order of spins or orbitals brings, so the crystal may be unstable against one.", "The values with spin–orbit coupling rest on a further run, with no atom moved and the spins started along c. All the others leave it out. In our tests on four compounds of Pb, formation energies lay 0.12 eV per atom below measured enthalpies on average without the coupling, and 0.03 below with it.", "The hull is built from a list of measured and predicted phases of these elements, in the same method. Most of those were relaxed by a learned potential and then loosely by DFT, which in a few left the potential's cell as it was.", "The energies of the metals with a U, and of O₂, F₂ and Cl₂, each have a shift that is fitted to measured formation enthalpies.", "The formation energy is relative to fcc Pb, fcc In, V's fitted energy and Cl₂'s fitted energy.", "Our list of phases has no other structure of this formula, so none was compared.", "In our tests on five chlorides and bromides, the gap in r²SCAN with a U was up to 1.5 eV too narrow.", "r²SCAN+U+rVV10 can choose the wrong magnetic order, or give one to a crystal that really has none."], "caution": "Some of these results are doubtful; see the notes after them.", "values": {"formation_energy_eV_per_atom": -1.28, "energy_above_hull_meV_per_atom": 138, "band_gap_eV": 0.77, "gap_is_direct": true, "least_direct_gap_eV": 0.77, "density_g_per_cm3": 3.65, "volume_Å3_per_atom": 29.58, "magnetic_order": "ferromagnetic", "kind_of_order_is_decided_in_this_method": false, "net_moment_μB_per_formula_unit": 2.0, "formation_energy_with_spin_orbit_eV_per_atom": -1.244, "band_gap_with_spin_orbit_eV": 0.76, "dimensions_of_bonding": 3, "is_polar": false, "nearest_neighbours_Å": {"V–Cl": 2.4, "Pb–Cl": 2.87, "In–Cl": 3.11}, "neighbours": {"Pb": "6 Cl at 2.87 Å [PbCl₆ octahedron, angles 72 to 98°]", "In": "6 Cl at 3.11 Å [InCl₆ octahedron, angles 81 to 97°]", "V": "6 Cl at 2.40 Å [VCl₆ octahedron]", "Cl": "1 V at 2.40 Å, 1 Pb at 2.87 Å and 1 In at 3.11 Å"}, "lowest_mixture_of_other_formulas": [{"formula": "PbCl2", "space_group": "Pnma", "share_of_atoms": 0.333, "formation_energy_eV_per_atom": -1.389, "structure_is_from": "the Materials Project"}, {"formula": "VCl2", "space_group": "P-3m1", "share_of_atoms": 0.333, "formation_energy_eV_per_atom": -1.623, "structure_is_from": "the Materials Project"}, {"formula": "InCl3", "space_group": "C2/m", "share_of_atoms": 0.185, "formation_energy_eV_per_atom": -1.377, "structure_is_by_analogy": true}, {"formula": "In7Cl9", "space_group": "Pa-3", "share_of_atoms": 0.148, "formation_energy_eV_per_atom": -1.074, "structure_is_from": "the Materials Project"}], "energy_above_that_mixture_meV_per_atom": 138}, "structure": {"cell": {"a": 6.981, "c": 6.308}, "sites": [["Pb", "1a", 0, 0, 0], ["In", "1d", "1/3", "2/3", 0.5], ["V", "1e", "2/3", "1/3", 0], ["Cl", "6l", 0.3839, 0.0572, 0.7774]], "relaxed_in": "r²SCAN+U+rVV10 (U = 1 eV on V)", "before_relaxation": {"source": "a calculated one from the Alexandria database", "space_group": "P312", "cell": {"a": 7.028, "c": 6.567}, "sites": [["Pb", "1a", 0, 0, 0], ["In", "1d", "1/3", "2/3", 0.5], ["V", "1e", "2/3", "1/3", 0], ["Cl", "6l", 0.3849, 0.0598, 0.7854]]}}, "notes_on_the_results": {"notes": ["Through its 6 Cl, Pb shares edges with 3 V, and corners with 6 In. Through its 6 Cl, In shares corners with 6 Pb and 6 V. Through its 6 Cl, V shares edges with 3 Pb, and corners with 6 In.", "The magnetic order is undecided, since the lowest states are too close to rank with confidence.", "The gap depends on the order: in r²SCAN+U+rVV10 and on the same k-points, another state, with opposed spins and no net moment, has a gap that is 0.19 eV wider.", "Occupations of the d shells' natural orbitals, out of 1 for each spin, with U = 1 eV on V: V, majority 0.99 × 2, 0.28 × 2, 0.15 and minority 0.23 × 2, 0.09, 0.07 × 2.", "The electrons with a U may settle in several states, and this is the lowest that a search found in this cell.", "The band gap is direct, at a point near k = (0.66, −0.31, 0.02). Both edges of the gap belong to the majority spin. Here k is in the reciprocal axes of the conventional cell."]}, "run_times": {"relaxation_and_ground_state": ["The learned potential PET-OMat, first guess at the structure, which DFT may not use (9 atoms): 9 s on 4 vCPUs (Intel Xeon).", "r²SCAN+U+rVV10 single point, 7 runs: from 7 s (9 atoms, 4×4×4 k-mesh, light settings) to 23 s (18 atoms, 32 k-points, spin-polarised, light settings) on 4 vCPUs (Intel Xeon), summing to 1.8 min.", "r²SCAN+U+rVV10 single point, 3 runs (spin-polarised): from 6 s to 9 s (both of those: 18 atoms, 32 k-points, light settings) on 16 vCPUs, summing to 23 s.", "r²SCAN+U+rVV10 search for the lowest filling of the orbitals, 2 runs (9 atoms, 12 k-points, spin-polarised, light settings): 16 to 54 s each on 4 vCPUs (Intel Xeon).", "r²SCAN+U+rVV10 relaxation, 4 runs (spin-polarised): from 11 s (18 atoms, 75 k-points, 2 steps) to 32 s (9 atoms, 4×4×4 k-mesh, 7 steps) on 16 vCPUs, summing to 75 s.", "r²SCAN+U+rVV10 single point with band energies, 3 runs (9 atoms, 150 k-points, spin-polarised): from 10 s (bands at 42 k-points) to 12 s (bands at 23 k-points) on 16 vCPUs, summing to 33 s.", "r²SCAN+U+rVV10 single point with band energies (9 atoms, 4×4×4 k-mesh, bands at 14 k-points, spin-polarised): 25 s on 4 vCPUs (Intel Xeon).", "r²SCAN+U+rVV10+SOC single point with band energies (9 atoms, 4×4×4 k-mesh, bands at 14 k-points): 47 s on 16 vCPUs (Intel Xeon).", "Together these used 61 vCPU-minutes."]}}